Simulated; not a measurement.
{"step": "CH3C(O)2CHC(CH)O* → CH3C(O)2CHC(C)O* + H*", "face": "Ir(100)", "about": "Part of a network of reactions for the thermal atomic layer deposition of Ir on itself. The slab was cut from the crystal at rev-vdW-DF2's lattice (a = 3.859 Å), and is 7.7 Å thick, with its lowest 60% of atoms held. In rev-vdW-DF2 its surface energy is 22% above that of the lowest face that was tried, (111). In rev-vdW-DF2's tests of this slab with Cl, CO and an adatom, a finer k-mesh than the energies' moved an energy of adsorption by up to 0.009 eV (0.5%), a wider cell (where the site was the same) by 0.02 eV (0.9%), and more held layers by 0.06 eV (3.3%), where the percentages are of those energies' mean size. This face is as it was cut. A real clean Ir(100) takes on a denser, nearly hexagonal top layer, which many adsorbates undo, and which wasn't calculated.", "method": "Plane-wave PAW DFT in our DFT code. rev-vdW-DF2 made the structures and vibrations, from starts that learned potentials proposed, and r²SCAN+rVV10, optB88-vdW and RPBE are single points on those structures. optB88-vdW is close kin to rev-vdW-DF2, so their agreement shows little, and RPBE has no dispersion, so it binds large fragments too weakly. A star marks what is adsorbed. Each fragment is alone in its cell on a clean face, where a film that grows is crowded and rough. Energies are electronic, with no zero-point energy unless they say so. The slab is Ir80, with its lowest 48 atoms held, in a cell of 1.19 nm² by 25 Å, with a dipole correction. Its k-mesh is 2×2 shifted for structures and 3×3 shifted for energies, which are extrapolated from a Gaussian smearing of 0.2 eV. Each energy had a search for lower electronic states. rev-vdW-DF2's also tested for a magnet, and the other methods have spin only where it found one. Wavenumbers are with the slab held still, so by the reduced mass the stretch of a bond to one of its atoms is too low, by up to about half where that atom is much the lighter. Reactants and products are each at their lowest found, and apart, from runs that aren't among those timed here. Atoms count as bonded within 1.22 times the sum of their covalent radii plus 0.1 Å, and hollows of different stacking aren't told apart.", "search": "The learned potential PET-MAD began 18 scans and 40 guesses with the bonds half made, and refined the lowest, which it also tried at 24 other places. Another learned potential climbed from 32 copies of the lowest tops. DFT tried 2 of the lowest paths, and a lower one may exist. Moves between sites and conformers are taken to be faster than the step. One calculator jumped between all these structures, which is the likely cause of any warning on its trajectory's energy.", "known_errors": ["Against 15 barriers of small molecules on Ru, Rh, Ir and NiAl, derived from measurements (three are those of functionals that match molecular beams, one of them RPBE), the mean absolute error was 0.41 eV (46% of the mean size) in rev-vdW-DF2, 0.50 (55%) in r²SCAN+rVV10, 0.35 (39%) in optB88-vdW and 0.16 (18%) in RPBE. On average rev-vdW-DF2 put the 7 from the gas 0.56 eV (77%) too low, the 5 splittings on the surface 0.29 eV (31%) too low and the 3 recombinations 0.28 eV (22%) too high. In rev-vdW-DF2, 29 differences between them of over 0.2 eV (0.87 on average) were 58% off, and 86% had the right sign. So rev-vdW-DF2 missed our pass mark (0.2 eV and 25%, with differences under 50% off and 85% right in sign). RPBE met it. Trends between faces are barely tested. No measured case had a halogen, a precursor or a large ligand, or was on Mo or a silicide.", "A random 162 steps were searched again on PET-MAD alone, about three times as hard and from another seed. In rev-vdW-DF2 its top was over 0.1 eV lower (about 14% of a typical barrier) in 24, and that much higher in 11. Only 10 of the lower ones were converged saddles that lead to the products, and those were at most 0.5 eV lower.", "As a test of the program alone, VASP made r²SCAN+rVV10 single points on the same structures for 1099 steps of smaller fragments without spin. Its barriers differed from our DFT code's by a mean 0.004 eV (0.6% of their mean size), and by at most 0.03."], "outcome": "The top is a saddle that was converged on DFT's forces, with a negative curvature along its mode. DFT relaxations from its two sides gave the structures before and after it. Those could stop at 0.05 eV/Å, so either may be a shelf and no true minimum.", "top_above_the_reactants_eV": {"rev-vdW-DF2": 0.88, "r²SCAN+rVV10": 0.86, "optB88-vdW": 0.94, "RPBE": 0.9, "range": "0.08 eV, 9% of their mean size (0.08 eV without RPBE)"}, "reaction_energy_eV": {"rev-vdW-DF2": 0.02, "r²SCAN+rVV10": 0.0, "optB88-vdW": 0.08, "RPBE": -0.16, "range": "0.24 eV, of values near zero (0.08 eV without RPBE)", "signs": "differ, but only by RPBE's"}, "rates": {"about": "By transition-state theory, at kT/h over the highest in free energy of the top and the two sides, with no tunnelling, diffusion or count of equivalent paths. Where two fragments meet, a constant is per site, and is to be multiplied by both coverages. The adsorbate's atoms vibrate harmonically on a rigid slab, with imaginary modes and those under 50 cm⁻¹ raised to that, which understates the entropy of what is loosely bound.", "°C": [200, 300, 400], "forward": {"rev-vdW-DF2_zero_point_change_to_the_top_eV": -0.13, "rev-vdW-DF2_prefactor_over_the_top_at_300_°C_per_s": "1.1e+13", "log10_rate_constant_per_s": {"rev-vdW-DF2": [5.0, 6.5, 7.5], "r²SCAN+rVV10": [5.2, 6.6, 7.6], "optB88-vdW": [4.4, 6.0, 7.1], "RPBE": [4.8, 6.3, 7.4], "range": [0.8, 0.6, 0.5], "range_without_RPBE": [0.8, 0.6, 0.5]}}, "backward": {"rev-vdW-DF2_zero_point_change_to_the_top_eV": 0.01, "rev-vdW-DF2_prefactor_over_the_top_at_300_°C_per_s": "1.8e+12", "log10_rate_constant_per_s": {"rev-vdW-DF2": [2.9, 4.6, 5.7], "r²SCAN+rVV10": [3.0, 4.6, 5.7], "optB88-vdW": [3.0, 4.7, 5.8], "RPBE": [0.8, 2.8, 4.2], "range": [2.2, 1.9, 1.6], "range_without_RPBE": [0.1, 0.1, 0.1]}}}, "in_rev-vdW-DF2": {"apart": {"CH3C(O)2CHC(CH)O*": "C to 2 Ir; C to 1 Ir (×2); O to 1 Ir (×2); O to 2 Ir", "CH3C(O)2CHC(C)O*": "C to 4 Ir; C to 1 Ir; O to 2 Ir; O to 1 Ir", "H*": "H to 2 Ir"}, "along_the_path": {"before": {"eV_against_the_top_on_the_structures_mesh": -0.87, "parting_C1–H2_Å": 1.1, "bonded": "C to 2 Ir; C to 1 Ir (×2); O to 1 Ir (×2); O to 2 Ir"}, "top": {"eV_against_the_top_on_the_structures_mesh": 0.0, "parting_C1–H2_Å": 1.44, "bonded": "C to 2 Ir; H to 1 Ir; C to 1 Ir (×2); O to 1 Ir (×2); O to 2 Ir"}, "after": {"eV_against_the_top_on_the_structures_mesh": -0.73, "parting_C1–H2_Å": 2.87, "bonded": "C to 2 Ir; H to 2 Ir; C to 1 Ir (×2); O to 1 Ir (×2); O to 2 Ir"}}, "at_the_top": {"bonds_to_the_slab_Å": {"C1–Ir(s)": [1.94, 1.99], "H2–Ir(s)": [1.7], "C3–Ir(s)": [2.37], "O4–Ir(s)": [2.11], "C5–Ir(s)": [2.11], "O12–Ir(s)": [2.1, 2.1], "O13–Ir(s)": [2.0]}, "own_bonds_Å": {"C1–C3": 1.46, "C3–O4": 1.32, "C3–C5": 1.46, "C5–C7": 1.55, "C7–C8": 1.52, "C7–O12": 1.49, "C7–O13": 1.38}, "bader_charge_e": -1.43, "bader_charges_e": {"C1": -0.3, "C3": 0.62, "O4": -0.99, "C5": -0.1, "C7": 0.92, "C8": 0.04, "O12": -0.88, "O13": -0.95}, "work_function_eV": {"clean": 5.81, "with_it": 5.28}, "d_band_centre_of_the_bonded_atoms_when_clean_eV": -2.02, "largest_move_of_a_slab_atom_Å": 0.21, "wavenumbers_cm-1": "742i 145 161 185 211 228 263 318 335 359 385 434 468 509 519 553 581 609 639 652 751 833 904 917 983 1032 1098 1120 1170 1229 1307 1347 1420 1429 1836 2960 3031 3038 3043", "structure_Å": "C1 0.00 0.00 1.28; H2 0.61 -1.18 1.83; C3 -1.29 0.21 1.92; O4 -2.03 -0.87 2.16; C5 -1.77 1.57 2.12; H6 -2.72 1.63 2.67; C7 -0.91 2.83 2.40; C8 -0.52 2.95 3.86; H9 0.09 2.09 4.16; H10 0.07 3.87 4.00; H11 -1.42 2.99 4.49; O12 0.38 2.82 1.65; O13 -1.65 3.94 2.03; Ir(s) 0.79 1.38 0.17; Ir(s) 0.75 -1.46 0.16; Ir(s) -2.10 1.40 0.04; Ir(s) -2.14 -1.42 0.13; Ir(s) 0.74 4.15 0.06; Ir(s) -2.08 4.13 0.08"}}, "run_times": ["a search for a fragment's poses with the learned potential PET-MAD (93 atoms): 936 s on 16 vCPUs (Intel Xeon).", "a search for a step's saddles with the learned potential PET-MAD (93 atoms): 1,033 s on 16 vCPUs (AMD EPYC).", "rev-vdW-DF2 search for a saddle and its ends in our DFT code, with the learned potential PET-MAD choosing the steps (93 atoms): 809 s on 16 vCPUs (AMD EPYC).", "rev-vdW-DF2 relaxation of a slab in our DFT code (80 atoms): 58 s on 16 vCPUs (Intel Xeon).", "rev-vdW-DF2 single point on a slab in our DFT code, with a search for lower electronic states, 3 runs (80 to 93 atoms): 29 to 641 s each on 16 vCPUs (AMD EPYC).", "r²SCAN+rVV10 single point on a slab in our DFT code, with a search for lower electronic states, 2 runs (80 to 93 atoms): 193 to 289 s each on 16 vCPUs (AMD EPYC).", "optB88-vdW single point on a slab in our DFT code, with a search for lower electronic states, 2 runs (80 to 93 atoms): 49 to 100 s each on 16 vCPUs (AMD EPYC, Intel Xeon).", "RPBE single point on a slab in our DFT code, with a search for lower electronic states, 2 runs (80 to 93 atoms): 56 to 228 s each on 16 vCPUs (AMD EPYC, Intel Xeon).", "searches for saddles and their ends with a learned potential, and not DFT (93 atoms): 29 s on one shared H100.", "rev-vdW-DF2 force constants of an adsorbate by finite differences in our DFT code, 3 runs (93 atoms): 634 to 1,209 s each on 16 vCPUs (AMD EPYC, Intel Xeon)."]}